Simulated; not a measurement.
{"formula": "K6AuCl5", "space_group": "C2/m", "property": "orbital make-up of the electronic states", "method": {"name": "r²SCAN+rVV10, with Löwdin's projections of the states", "program": "our DFT code", "known_error": "In our tests on 61 crystals, our DFT code and VASP agreed within 0.05 eV on a centre and 1 point on a share nine times in ten, but another choice of orbitals often changes a share by 10 to 60% of itself, and typically moves a centre by 0.1 eV, or by 0.3 for an early metal's d and 0.7 for a metal's p."}, "notes": ["Our DFT code projects the states on free atoms' orbitals, made orthogonal by Löwdin's method, and our own script averages over energy, so counts and shares are approximate.", "A shell's centre is the mean energy of the middle 80% of its filled states, over all its element's atoms, and its marks are the means around their 10% and 90% points. Its count includes its share of the bonds, so a formally empty shell has one too.", "Energies are from the valence-band top, and states are counted down to −12 eV, or −17 for K 3p and Cl 3p. A shell may have gaps between its marks, so its centre is a mean and needn't be a level. Weight in a distant band can pull a mark far out, and the centre too.", "The shares of the highest filled and the lowest empty state are means over any states that are degenerate with them. Those within 0.3 eV can differ, since a flatter band nearby can outweigh that state.", "These states are calculated without spin–orbit coupling, which would split Au 5d.", "The remaining notes are on the crystal's structure and ground state.", "In our tests on compounds of Rh, Ir, Pd, Pt or Au with oxygen or a halogen, the gap in r²SCAN+rVV10 was typically 30 to 50% narrower than HSE06's, which may itself be too wide.", "With spin–orbit coupling a gap in r²SCAN+rVV10 is usually too narrow, so it needn't be nearer the real one than the gap without."], "caution": "Some of these results are doubtful; see the notes after them.", "values": {"filled_shells": {"K 3p": {"electrons_per_atom": 6.0, "centre_eV": -12.11, "lower_mark_eV": -12.2, "upper_mark_eV": -12.0}, "Au 5d": {"electrons_per_atom": 9.9, "centre_eV": -0.89, "lower_mark_eV": -1.0, "upper_mark_eV": -0.9}, "Cl 3p": {"electrons_per_atom": 5.8, "centre_eV": -1.71, "lower_mark_eV": -2.1, "upper_mark_eV": -1.5}}, "shares_within_0.3_eV_of_the_valence_band_top_percent": {"Cl 3p": 10, "the rest": 90}, "shares_within_0.3_eV_of_the_conduction_band_bottom_percent": {"Cl 3p": 3, "the rest": 97}, "shares_of_the_highest_filled_state_percent": {"Cl 3p": 11, "the rest": 89}, "shares_of_the_lowest_empty_state_percent": {"Cl 3p": 3, "the rest": 97}}, "structure": {"cell": {"a": 7.711, "b": 13.349, "c": 7.708, "beta": 109.51}, "sites": [["K", "4i", 0.2579, 0, 0.7447], ["K", "8j", 0.2434, 0.3284, 0.7453], ["Au", "2a", 0, 0, 0], ["Cl", "2d", 0, 0.5, 0.5], ["Cl", "4g", 0, 0.3331, 0], ["Cl", "4h", 0, 0.1643, 0.5]], "relaxed_in": "r²SCAN+rVV10", "starting_structure": "a calculated one from the Alexandria database"}, "ground_state": {"method": "r²SCAN+rVV10", "program": "our DFT code", "energy_above_hull_meV_per_atom": 30, "magnetic_order": "none"}, "notes_on_the_results": {"notes": ["The highest energy at which K 3p holds most of the states is −11.89 eV, and the next band begins 9.60 eV above that.", "The rest of the states lies in shells that aren't named, such as most elements' outer s, or in no orbital, as between the atoms. At the valence-band top and conduction-band bottom it is so large that the named shells are a poor description. Most metals' empty p shells aren't projected on, so their neighbours' counts and shares take in part of that weight."]}, "run_times": {"this_property": ["Our DFT code, r²SCAN+rVV10 single point with density of states (12 atoms, 4×4×4 k-mesh, 648-point k-mesh for the density of states): 57 s on 16 vCPUs (Intel Xeon)."]}}